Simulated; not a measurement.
{"formula": "Mn(VO)2(PO4)2·4H2O", "space_group": "I4/m", "property": "relaxed structure and formation energy", "method": {"name": "r²SCAN+U (U = 1.7 eV on Mn and 1 eV on V)", "program": "dft", "known_error": "On oxides and halides with a U in our tests, it missed measured formation enthalpies by 0.03 eV per atom and volumes by 1% on average. Its competing phases and elements may have used any of our builds. Put on one zero, their energies agreed within 0.13 meV per atom in nine of ten, but about one magnetic run in fifty ended in another state."}, "notes": ["The hull is built from a list of measured and predicted phases of these elements, in the same method. Most of those were relaxed by a learned potential and then loosely by DFT, which in a few left the potential's cell as it was.", "The energies of the metals with a U, and of O₂, F₂ and Cl₂, each have a shift that is fitted to measured formation enthalpies.", "The formation energy leaves out zero-point energy, which matters with so much hydrogen.", "A label such as O1 counts that element's sites, in the structure's order.", "Our list of phases has no other structure of this formula, so none was compared.", "The relaxed crystal is itself among the listed phases, one from the Materials Project.", "Its gap is called direct or indirect in the zone of the magnetic cell, which is twice as large as the crystal's primitive cell and folds its bands.", "In our tests on oxides, the gap in r²SCAN with a U missed measured ones by 0.5 eV on average, and was about as often too wide as too narrow.", "r²SCAN+U can choose the wrong magnetic order, or give one to a crystal that really has none."], "caution": "Some of these results are doubtful; see the notes after them.", "structure": {"cell": {"a": 6.263, "c": 13.539}, "sites": [["Mn", "2a", 0, 0, 0], ["V", "4e", 0, 0, 0.2765], ["H", "16i", 0.1212, 0.3187, 0.4414], ["P", "4d", 0, 0.5, 0.25], ["O", "4e", 0, 0, 0.158], ["O", "8h", 0.1922, 0.7115, 0], ["O", "16i", 0.0124, 0.3029, 0.3177]], "relaxed_in": "r²SCAN+U (U = 1.7 eV on Mn and 1 eV on V)", "before_relaxation": {"source": "a calculated one from the Materials Project", "space_group": "I4/m", "cell": {"a": 6.331, "c": 13.754}, "sites": [["Mn", "2a", 0, 0, 0], ["V", "4e", 0, 0, 0.2743], ["H", "16i", 0.1562, 0.2853, 0.4418], ["P", "4d", 0, 0.5, 0.25], ["O", "4e", 0, 0, 0.1547], ["O", "8h", 0.2317, 0.7456, 0], ["O", "16i", 0.0335, 0.3036, 0.3161]]}}, "values": {"formation_energy_eV_per_atom": -1.878, "energy_above_hull_meV_per_atom": 0, "band_gap_eV": 2.32, "gap_is_direct": true, "least_direct_gap_eV": 2.32, "density_g_per_cm3": 2.82, "volume_Å3_per_atom": 9.83, "magnetic_order": "antiferromagnetic", "kind_of_order_is_decided_in_this_method": false, "net_moment_μB_per_formula_unit": 0.0, "dimensions_of_bonding": 3, "is_polar": false, "nearest_neighbours_Å": {"H–O": 0.98, "P–O": 1.54, "V–O": 1.61, "Mn–O": 2.14}, "neighbours": {"Mn": "6 O (2 at 2.14 and 4 at 2.17 Å) [MnO₆ octahedron]", "V": "5 O (1 at 1.61 and 4 at 1.98 Å) [VO₅ square pyramid]", "H": "1 O at 0.98 Å, facing 1 O at 1.81 Å (O–H···O 165°)", "P": "4 O at 1.54 Å", "O1": "1 V at 1.61 Å and 1 Mn at 2.14 Å (V–O–Mn 180°)", "O2": "2 H at 0.98 Å (109° apart) and 1 Mn at 2.17 Å", "O3": "1 P at 1.54 Å and 1 V at 1.98 Å (P–O–V 127°)"}, "shortest_distances_of_other_pairs_Å": {"Mn–V": 3.74}, "lowest_mixture_of_other_formulas": [{"formula": "VPO4·H2O", "space_group": "C2/c", "share_of_atoms": 0.444, "formation_energy_eV_per_atom": -2.11, "structure_is_by_analogy": true}, {"formula": "H2O", "space_group": "Cmc2_1", "share_of_atoms": 0.222, "formation_energy_eV_per_atom": -1.094, "structure_is_from": "the Materials Project"}, {"formula": "MnPO4·H2O", "space_group": "C2/c", "share_of_atoms": 0.222, "formation_energy_eV_per_atom": -1.959}, {"formula": "MnV2O6", "space_group": "C2/m", "share_of_atoms": 0.111, "formation_energy_eV_per_atom": -2.333, "structure_is_from": "the Materials Project"}], "energy_above_that_mixture_meV_per_atom": -2}, "notes_on_the_results": {"notes": ["DFT reaches this structure both by itself and after a learned potential has taken the relaxation's first steps. No distortion of lower symmetry was looked for, except any that an order of spins or orbitals brings, so the crystal may be unstable against one.", "Through its 6 O, Mn shares corners with 2 V. Through its 5 O, V shares corners with 1 Mn and 4 P. Through its 4 O, P shares corners with 4 V.", "The formation energy is relative to Mn's fitted energy, V's fitted energy, H₂ molecules, black P (measured enthalpies usually start from red P or else from white P, which lies higher) and O₂'s fitted energy.", "The magnetic order is undecided, since the lowest states are too close to rank with confidence.", "The gap depends on the order: in r²SCAN+U and on the same k-points, another state, with a net moment of 7.0 μB per formula unit, has a gap that is 0.24 eV narrower.", "Occupations of the d shells' natural orbitals, out of 1 for each spin, with U = 1.7 eV on Mn and 1 eV on V: Mn, majority 1.00, 0.99 × 3, 0.96 and minority 0.09, 0.08, 0.02, 0.01 × 2; V, majority 0.99, 0.38, 0.28 × 2, 0.24 and minority 0.28, 0.23, 0.21 × 2, 0.09.", "The electrons with a U may settle in several states, and this is the lowest that a search found in this cell."]}, "run_times": {"relaxation_and_ground_state": ["The learned potential PET-OMat, first guess at the structure, which DFT may not use (27 atoms): 10 s on 4 vCPUs (AMD EPYC).", "r²SCAN+U single point, 6 runs (27 atoms, 32 k-points, spin-polarised): from 8 s to 17 s (light settings) on 4 vCPUs, summing to 73 s.", "r²SCAN+U single point, 11 runs (spin-polarised): from 7 s (27 atoms, 4×4×4 k-mesh, light settings) to 30 s (54 atoms, 32 k-points, light settings) on 16 vCPUs, summing to 2.6 min.", "r²SCAN+U search for the lowest filling of the orbitals, 2 runs (27 atoms, 16 k-points, spin-polarised, light settings): 13 s each on 4 vCPUs (AMD EPYC).", "r²SCAN+U search for the lowest filling of the orbitals (54 atoms, 8 k-points, spin-polarised, light settings): 13 s on 16 vCPUs (Intel Xeon).", "r²SCAN+U relaxation, 2 runs (27 atoms, 32 k-points, spin-polarised): 11 s (7 steps) and 22 s (8 steps) on 16 vCPUs.", "r²SCAN+U single point with band energies, 2 runs (54 atoms, 72 k-points, spin-polarised): 28 s (bands at 28 k-points) and 36 s (bands at 62 k-points) on 16 vCPUs (AMD EPYC).", "Together these used 78 vCPU-minutes."]}}